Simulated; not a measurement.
{"formula": "UBrCl2", "space_group": "Cmcm", "property": "Bader charges", "method": {"name": "r²SCAN+rVV10, with Bader's analysis of the density", "program": "our DFT code", "known_error": "In our tests on over 100 crystals, our DFT code's and VASP's mean charges of an element differed by 0.01 e in the median, and by about 0.3 e at most, in perchlorates, where our DFT code's match a calculation with all the electrons."}, "notes": ["A Bader charge is not an oxidation state: in a salt it's usually smaller, and in an alloy it also counts how the atoms share the space.", "Our own script averages the atoms' charges, and gives any maximum of the density on a bond between two like atoms of a non-metal or metalloid to those atoms.", "The values leave out spin–orbit coupling.", "The remaining notes are on the crystal's structure and ground state.", "A partly filled 5f shell has several states in r²SCAN, and a calculation can end in one that is up to 0.1 eV per atom above the lowest, with another gap and another ranking of the magnetic orders.", "The ground state's moments on uranium are the spins alone, without the orbital moments that spin–orbit coupling brings. The real moments on uranium, and their order, may be quite different, or they may vanish.", "r²SCAN puts the filled 5f levels of uranium too high and the empty ones too low, so the real gap may be much wider than r²SCAN's, as it was by 1.5 to 2 eV in our tests of three dioxides.", "With spin–orbit coupling a gap in r²SCAN+rVV10 is usually too narrow, so it needn't be nearer the real one than the gap without.", "r²SCAN+rVV10 can choose the wrong magnetic order, or give one to a crystal that really has none."], "caution": "The crystal's structure or ground state is in some doubt; see the notes after the results.", "structure": {"cell": {"a": 4.255, "b": 11.141, "c": 8.639}, "sites": [["U", "4c", 0, 0.2545, 0.25], ["Br", "4c", 0, 0.5623, 0.25], ["Cl", "8f", 0, 0.1478, 0.5613]], "relaxed_in": "r²SCAN+rVV10", "starting_structure": "a calculated one from the Alexandria database"}, "values": {"mean_charges_e": {"U": 2.1, "Br": -0.66, "Cl": -0.72}, "mean_basin_volumes_Å3": {"U": 20.7, "Br": 32.0, "Cl": 24.8}}, "ground_state": {"method": "r²SCAN+rVV10", "program": "our DFT code", "energy_above_hull_meV_per_atom": 9, "magnetic_order": "antiferromagnetic"}, "notes_on_the_results": {"notes": ["The remaining notes are on the crystal's structure and ground state.", "The crystal's relaxation moved far from the starting structure.", "The crystal's strongest bonds, judged by their lengths, formed layers before its relaxation, and now form a three-dimensional network.", "In its magnetic order, a distortion shifts atoms by up to 0.03 Å, which is averaged out in the structure that is given.", "The ground state's band edges weren't searched for again with spin–orbit coupling, so its gap with that may be too wide."]}, "run_times": {"this_property": ["Our DFT code, r²SCAN+rVV10 single point with Bader charges, with its SCF unconverged (32 atoms, 96 k-points, spin-polarised): 11 min on 16 vCPUs (AMD EPYC).", "Our DFT code, r²SCAN+rVV10 single point with Bader charges (32 atoms, 96 k-points, spin-polarised): 96 min on 32 vCPUs (Intel Xeon).", "Together these used 54 vCPU-hours."]}}